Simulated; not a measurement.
{"formula": "KHgF2", "space_group": "Pm", "property": "spin–orbit splittings at the band edges", "method": {"name": "r²SCAN with spin–orbit coupling", "program": "dft", "known_error": "In our tests on 11 semiconductors with no atom heavier than tellurium, r²SCAN's split-off energies were typically 5% under the measured ones (in Carrier and Wei, arXiv:cond-mat/0403409), while its gaps are usually too narrow, and its spin splittings have had only one test against measurement (Sakano et al., arXiv:1205.3005)."}, "notes": ["The bands, and so the gap, were made self-consistent with spin–orbit coupling, with no atom moved.", "Coordinates of k are in the reciprocal axes of the conventional cell.", "The remaining notes are on the crystal's structure and ground state.", "The gap of a halide in r²SCAN is typically 25 to 35% too narrow, by our tests."], "structure": {"cell": {"a": 6.757, "b": 3.667, "c": 7.584, "beta": 102.83}, "sites": [["K", "1a", 0, 0, 0], ["K", "1b", 0.4332, 0.5, 0.8454], ["Hg", "1a", -0.0016, 0, 0.5268], ["Hg", "1a", 0.6656, 0, 0.2917], ["F", "1a", 0.3194, 0, 0.6113], ["F", "1a", 0.3893, 0, 0.0954], ["F", "1b", 0.03, 0.5, 0.7593], ["F", "1b", 0.7673, 0.5, 0.0871]], "relaxed_in": "r²SCAN", "starting_structure": "a calculated one from the Alexandria database"}, "values": {"r²SCAN_gap_without_the_coupling_eV": 2.9, "r²SCAN_gap_with_the_coupling_eV": 2.9, "valence_top_at": "near k = (0.42, 0.5, −0.38)", "conduction_bottom_at": "zone-boundary point k = (0.5, 0, 0)", "valence_spin_splitting_meV": 3, "valence_spin_splitting_coefficient_α_eV_Å": "under 0.05", "conduction_spin_splitting_meV": 0, "conduction_spin_splitting_coefficient_α_eV_Å": "under 0.05"}, "ground_state": {"method": "r²SCAN", "program": "dft", "energy_above_hull_meV_per_atom": 63, "magnetic_order": "none"}, "notes_on_the_results": {"notes": ["Without the coupling, neither edge is a threefold level that lies clear of the other bands, so no split-off energy is given.", "Spins at the valence edge: the band's two branches lie 2.5 meV apart. The edge lies 0.118 Å⁻¹ from the zone-boundary point k = (0.5, 0.5, −0.5), where time reversal makes them meet, and under 1 meV higher than the band there. Near that point they have no splitting that is linear in k, or one with a coefficient under 0.05 eV Å. The fit gives about 0.040, which is too small to be resolved here.", "Spins at the conduction edge: the band's two branches lie within 1 meV of each other. Near the zone-boundary point k = (0.5, 0, 0) they have no splitting that is linear in k, or one with a coefficient under 0.05 eV Å. The fit gives about 0.026, which is too small to be resolved here."]}, "run_times": {"this_property": ["r²SCAN+SOC single point with band energies (8 atoms, 48 k-points, with a search for the band edges over many further k-points): 33 s on 16 vCPUs (Intel Xeon)."]}}